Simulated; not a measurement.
{"formula": "TlY2CuSe4", "space_group": "Cmcm", "property": "Bader charges", "method": {"name": "r²SCAN+rVV10, with Bader's analysis of the density", "program": "our DFT code", "known_error": "In our tests on over 100 crystals, our DFT code's and VASP's mean charges of an element differed by 0.01 e in the median, and by about 0.3 e at most, in perchlorates, where our DFT code's match a calculation with all the electrons."}, "notes": ["Sites are numbered by element in the order of the structure's list, and are given only where an element's atoms differ by 0.05 e or more.", "A Bader charge is not an oxidation state: in a salt it's usually smaller, and in an alloy it also counts how the atoms share the space.", "Our own script averages the atoms' charges, and gives any maximum of the density on a bond between two like atoms of a non-metal or metalloid to those atoms.", "The values leave out spin–orbit coupling.", "The remaining notes are on the crystal's structure and ground state.", "r²SCAN+rVV10 puts Cu's and Ag's filled d levels too high, so such a compound's gap is typically 0.6 to 1.1 eV too narrow, and can close."], "values": {"mean_charges_e": {"Tl": 0.61, "Y": 1.95, "Cu": 0.33, "Se": -1.21}, "charges_of_unlike_sites_e": {"Se1": -1.36, "Se2": -1.07, "Se3": -1.21}, "mean_basin_volumes_Å3": {"Tl": 28.6, "Y": 15.2, "Cu": 14.3, "Se": 32.3}}, "structure": {"cell": {"a": 4.078, "b": 13.94, "c": 14.234}, "sites": [["Tl", "4c", 0, 0.1112, 0.25], ["Y", "8f", 0, 0.3657, 0.0642], ["Cu", "4c", 0, 0.838, 0.25], ["Se", "4a", 0, 0, 0], ["Se", "4c", 0, 0.435, 0.25], ["Se", "8f", 0, 0.2662, 0.6124]], "relaxed_in": "r²SCAN+rVV10", "starting_structure": "a calculated one from the Alexandria database"}, "ground_state": {"method": "r²SCAN+rVV10", "program": "our DFT code", "energy_above_hull_meV_per_atom": 0, "magnetic_order": "none"}, "run_times": {"this_property": ["Our DFT code, r²SCAN+rVV10 single point with Bader charges (16 atoms, 96 k-points): 9 s on 16 vCPUs (AMD EPYC)."]}}